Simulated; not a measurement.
{"formula": "C5H3AgN6", "space_group": "P2_1/c", "property": "relaxed structure and formation energy", "method": {"name": "r²SCAN+rVV10", "program": "dft", "known_error": "On molecular and organic crystals with hydrogen in our tests, none with a Hubbard U, it put 14 formation energies 0.1 eV per atom below their measured enthalpies, and made volumes 5% too small, on average. Its competing phases and elements may have used any of our builds. Put on one zero, their energies agreed within 0.13 meV per atom in nine of ten, but about one magnetic run in fifty ended in another state."}, "notes": ["The hull is built from a list of measured and predicted phases of these elements, in the same method. Most of those were relaxed by a learned potential and then loosely by DFT, which in a few left the potential's cell as it was.", "In our tests the cohesive energies of 22 transition metals missed by 0.4 eV per atom on average, and a compound carries its elements' errors in proportion.", "The formation energy leaves out zero-point energy, which matters with so much hydrogen.", "An organic compound can lie far above the hull and still keep, since its bonds change only over high barriers.", "The groups are judged by their atoms' distances, and leave out bonds to metals.", "A label such as C1 counts that element's sites, in the structure's order.", "The formation energy is relative to fcc Ag, graphite, N₂ molecules and H₂ molecules.", "Our list of phases has no other structure of this formula, so none was compared.", "The gap in r²SCAN+rVV10 is typically 20 to 30% too narrow, by our tests."], "structure": {"cell": {"a": 3.396, "b": 12.534, "c": 14.374, "beta": 90.5}, "sites": [["Ag", "4e", 0.2311, 0.2, 0.2829], ["C", "4e", 0.0883, 0.671, 0.534], ["C", "4e", 0.085, 0.6494, 0.4392], ["C", "4e", 0.1269, 0.1595, 0.4957], ["C", "4e", 0.1374, 0.1821, 0.5907], ["C", "4e", 0.2753, 0.1028, 0.6569], ["N", "4e", 0.0276, 0.2222, 0.1234], ["N", "4e", 0.016, 0.2327, 0.4338], ["N", "4e", 0.3544, 0.1237, 0.7466], ["N", "4e", 0.3507, 0.0012, 0.6362], ["N", "4e", 0.4795, 0.0324, 0.783], ["N", "4e", 0.4754, 0.5406, 0.2163], ["H", "4e", 0.1792, 0.6119, 0.5851], ["H", "4e", 0.1783, 0.5726, 0.4119], ["H", "4e", 0.2163, 0.0822, 0.4697]], "relaxed_in": "r²SCAN+rVV10", "before_relaxation": {"source": "a measured one from the Crystallography Open Database", "space_group": "P2_1/c", "cell": {"a": 3.546, "b": 12.373, "c": 14.679, "beta": 92.64}, "sites": [["Ag", "4e", 0.2065, 0.2001, 0.284], ["C", "4e", 0.0958, 0.669, 0.5339], ["C", "4e", 0.0983, 0.6486, 0.4418], ["C", "4e", 0.1317, 0.1619, 0.4958], ["C", "4e", 0.136, 0.1836, 0.5892], ["C", "4e", 0.279, 0.103, 0.6553], ["N", "4e", 0.018, 0.2216, 0.1207], ["N", "4e", 0.0185, 0.2354, 0.434], ["N", "4e", 0.3331, 0.1226, 0.7447], ["N", "4e", 0.3763, 0.0032, 0.6339], ["N", "4e", 0.469, 0.0309, 0.7806], ["N", "4e", 0.4933, 0.5404, 0.2141], ["H", "4e", 0.1751, 0.6154, 0.5748], ["H", "4e", 0.1837, 0.5818, 0.4223], ["H", "4e", 0.2099, 0.0944, 0.4761]]}}, "values": {"formation_energy_eV_per_atom": 0.19, "energy_above_hull_meV_per_atom": 315, "cohesive_energy_eV_per_atom": 4.98, "band_gap_eV": 1.42, "gap_is_direct": false, "least_direct_gap_eV": 1.89, "density_g_per_cm3": 2.77, "volume_Å3_per_atom": 10.2, "magnetic_order": "none", "covalent_groups_of_non_metals_per_formula_unit": {"C5H3N6": 1}, "dimensions_of_bonding": 2, "is_polar": false, "nearest_neighbours_Å": {"C–H": 1.08, "C–N": 1.33, "N–N": 1.33, "Ag–N": 2.23}, "neighbours": {"Ag": "4 N at 2.23 to 2.40 Å [AgN₄, with angles of 74 to 141°]", "C1, C2 and C3": "1 H at 1.08 to 1.09 Å, 1 N at 1.33 to 1.34 Å and 1 C at 1.39 to 1.40 Å (N–C–C 121 to 122°)", "C4": "1 N at 1.34 Å and 2 C at 1.40 and 1.45 Å", "C5": "2 N at 1.33 and 1.34 Å and 1 C at 1.45 Å", "N1 and N2": "2 C at 1.33 to 1.34 Å (117 to 118° apart) and 1 Ag at 2.33 to 2.40 Å", "N3": "1 N at 1.33 Å, 1 C at 1.34 Å (N–N–C 106°) and 1 Ag at 2.31 Å", "N4": "1 N at 1.33 Å and 1 C at 1.33 Å (N–N–C 104°)", "N5": "2 N at 1.33 Å (108° apart)", "N6": "2 N at 1.33 Å (111° apart) and 1 Ag at 2.23 Å", "H1, H2 and H3": "1 C at 1.08 to 1.09 Å"}, "shortest_distances_of_other_pairs_Å": {"Ag–Ag": 3.4}, "lowest_mixture_of_other_formulas": [{"formula": "C3H6N6", "space_group": "P2_1/c", "share_of_atoms": 0.5, "formation_energy_eV_per_atom": -0.23}, {"formula": "C", "share_of_atoms": 0.233}, {"formula": "N2", "space_group": "P4_2/mnm", "share_of_atoms": 0.2, "formation_energy_eV_per_atom": -0.047, "structure_is_from": "the Materials Project"}, {"formula": "Ag", "share_of_atoms": 0.067}], "energy_above_that_mixture_meV_per_atom": 315}, "measured": ["Measured at an unlisted temperature: a = 3.546 Å, b = 12.373 Å, c = 14.679 Å and β = 92.64° (Li et al., Crystal Growth & Design, 2007; COD 4504289). The relaxed volume is 4.9% smaller. In the measured cell, the relaxed fractional coordinates put every atom but H within 0.11 Å of its measured place, and every H within 0.20 Å. A measured place of H is often rough, above all where it was found with X-rays, which hardly see H and put it too near the atom that it is bonded to.", "Measured: volume 10.72 Å³/atom (273 K, diffraction)."], "notes_on_the_results": {"notes": ["DFT reaches this structure both by itself and after a learned potential has taken the relaxation's first steps. No distortion of lower symmetry was looked for, except any that an order of spins or orbitals brings, so the crystal may be unstable against one.", "The strongest bonds, judged by their lengths, form layers, and the shortest contact between those is N–H at 2.43 Å. Between atoms other than H it is Ag–N at 3.12 Å.", "The relaxed crystal is itself among the listed phases, and the Materials Project or the COD lists a sample in its space group.", "No moments survive from a start with parallel spins.", "The band gap is indirect, from Γ to the zone-boundary point k = (0.5, 0, 0). The least direct gap lies at a point near k = (0.31, 0.06, 0). Here k is in the reciprocal axes of the conventional cell."]}, "run_times": {"relaxation_and_ground_state": ["The learned potential PET-MAD, first guess at the structure, which DFT may not use (60 atoms): 20 s on 4 vCPUs (Intel Xeon).", "r²SCAN+rVV10 single point, 2 runs (60 atoms, 20 k-points, spin-polarised): 22 to 24 s each on 16 vCPUs (Intel Xeon).", "r²SCAN+rVV10 relaxation, 5 runs (60 atoms): from 12 s (20 k-points, 2 steps) to 85 s (20 k-points, 17 steps) on 16 vCPUs (Intel Xeon), summing to 3.9 min.", "r²SCAN+rVV10 single point with band energies, 2 runs (60 atoms, 20 k-points): 19 s (bands at 20 k-points) and 36 s (bands at 74 k-points) on 16 vCPUs (Intel Xeon).", "Together these used 91 vCPU-minutes."]}}